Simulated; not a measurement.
{"formula": "Hf2NbCo", "space_group": "P4/mmm", "property": "optical response and colour of a metal", "method": {"name": "r²SCAN", "program": "dft", "known_error": "In our tests on 21 metals, its reflectance near 633 nm missed the measured one by 4 percentage points in the median, but by 19 to 28 in copper, TiN and AuAl₂, and in an earlier test by 38 in VN."}, "notes": ["The spectrum is that of independent particles, without local fields or spin–orbit coupling. The free electrons' damping isn't calculated, but taken as 0.1 eV. The transitions between bands are smeared by 0.1 eV, and their lifetimes, which would smooth peaks and dips, are left out.", "A reflectance is a flat surface's at normal incidence, and the colour is that of its mirror reflection in daylight. They and ε are means over polarisations. The film is free-standing and has that mean ε, and the sunlight is AM1.5G. The sphere is far smaller than the wavelength, and a value for a range is a mean over photon energy.", "These are the figures of the magnetic order that is given, and can change much with that order. The plasma energy and colour can be far off if the moments are false.", "The lowest plasmon is taken as the first energy at which ε₁ rises through zero with an ε₂ under 2, or under 5 if that zero is sharp. The strongest peak of energy loss can lie far higher. Over 8 eV ε₁ often grazes zero, so the plasmon can be many eV wide, and another zero could have counted. Its energy hasn't been tested against measurement.", "The remaining notes are on the crystal's structure and ground state.", "r²SCAN puts the magnetic metals Cr, Fe and Co too low in energy beside many of their compounds, so one that has been made can seem unstable, most of all where that element is among its competing phases.", "r²SCAN can give a metal moments that are too large, or that the real one lacks, and can choose the wrong order."], "values": {"unscreened_plasma_energy_of_free_electrons_eV": 4.67, "least_unscreened_plasma_energy_over_polarisations_eV": 3.23, "polarisation_of_plasmon_and_onset": "across c", "lowest_plasmon_eV": 18.67, "interband_onset_eV": null, "reflectance_percent": {"450 nm": 51, "550 nm": 56, "633 nm": 60, "650 nm": 59}, "permittivity_at_633_nm": {"ε1": -3.8, "ε2": 24}, "interband_ε2": {"0.5 eV": 52, "0.75 eV": 53, "1 eV": 43, "1.25 eV": 35, "1.5 eV": 32, "2 eV": 23, "3 eV": 16, "5 eV": 11}, "plasmonic_quality_−ε1/ε2_at_633_nm": 0.16, "colour_CIELAB": {"L*": 80, "a*": 1, "b*": 6, "C*": 6}, "sunlight_absorbed_by_an_opaque_piece_percent": 39, "daylight_through_a_10_nm_film_percent": 23, "width_of_hyperbolic_range_eV": 0.0, "absorption_of_a_small_sphere_in_water_um2_per_um3": {"400 to 700 nm": 15, "700 to 1350 nm": 4.2}, "mean_interband_ε2_from_800_to_2500_nm": 43}, "structure": {"cell": {"a": 3.151, "c": 7.251}, "sites": [["Hf", "2g", 0, 0, 0.2793], ["Nb", "1c", 0.5, 0.5, 0], ["Co", "1d", 0.5, 0.5, 0.5]], "relaxed_in": "r²SCAN", "starting_structure": "a calculated one from the Alexandria database"}, "ground_state": {"method": "r²SCAN", "program": "dft", "energy_above_hull_meV_per_atom": 72, "magnetic_order": "ferromagnetic"}, "notes_on_the_results": {"notes": ["The free electrons' plasma energy is 4.67 eV (5.2 across c and 3.2 along c). The plasmon is given for light polarised across c, where the crystal conducts best. That polarisation's ε₁ first rises through zero at 2.98 eV, but with an ε₂ of 13 that is too damped to count as a plasmon. The lowest zero that is sharp, or has little loss, is the plasmon at 18.67 eV.", "For light polarised across c, the ε₂ of the transitions between bands is already over 1 at 0.3 eV, the lowest energy that is looked at, so no onset is given. A clear window, in which it stays under 1 just above the plasmon, is looked for only where the plasmon lies under 5 eV.", "At 633 nm, by axis, ε is −5.9 + 23i across c and 0.33 + 24i along c. Depending on the polarisation, it reflects 61% across c and 57% along c, a contrast of 5 points by the unrounded values.", "The absorption of a small sphere of it in water has no strong, clear peak between 0.5 and 5 eV, but rises to 49 μm² per μm³ by 5 eV. The sphere's plasmon needs ε₁ near −3.5 and a small ε₂.", "From 1.90 eV to 2.97 eV, ε₁ is negative for one polarisation and positive for another, and that is the widest of several such stretches. But to count as hyperbolic it has to be larger in size than ε₂ in both, and no such range is 0.05 eV wide. Within that stretch it comes nearest at 2.60 eV, where ε is −2.6 + 14i across c and 3.7 + 20i along c."]}, "run_times": {"this_property": ["r²SCAN single point with independent-particle optics (4 atoms, 3,600 k-points, 1,800-point k-mesh for the optics, 85 bands, k·p interpolation between the k-points, spin-polarised): 2.2 min on 4 vCPUs (AMD EPYC)."]}}